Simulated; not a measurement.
{"formula": "Y2Sc", "space_group": "I4/mmm", "property": "relaxed structure and formation energy", "method": {"name": "r²SCAN", "program": "dft", "known_error": "On alloys and other crystals with few anions or none in our tests, it missed measured formation enthalpies by 0.05 eV per atom and volumes by 1.5% on average. Its competing phases and elements may have used any of our builds. Put on one zero, their energies agreed within 0.13 meV per atom in nine of ten, but about one magnetic run in fifty ended in another state."}, "notes": ["A learned potential took the relaxation's first steps, and DFT finished it. No distortion of lower symmetry was looked for, except any that an order of spins or orbitals brings, so the crystal may be unstable against one.", "The hull is built from a list of measured and predicted phases of these elements, in the same method. Most of those were relaxed by a learned potential and then loosely by DFT, which in a few left the potential's cell as it was.", "In our tests the cohesive energies of 22 transition metals missed by 0.4 eV per atom on average, and a compound carries its elements' errors in proportion.", "The states at the Fermi level are averaged over about 0.1 eV.", "The formation energy is relative to hcp Y (ferromagnetic in r²SCAN, unlike the real metal; the moments lower that metal by about 40 meV per Y atom) and hcp Sc (ferromagnetic in r²SCAN, unlike the real metal; the moments lower that metal by about 40 meV per Sc atom).", "r²SCAN can give a metal moments that are too large, or that the real one lacks, and can choose the wrong order."], "values": {"formation_energy_eV_per_atom": 0.074, "energy_above_hull_meV_per_atom": 74, "cohesive_energy_eV_per_atom": 4.02, "band_gap_eV": 0.0, "states_at_fermi_level_per_eV_per_atom": 1.06, "unenhanced_sommerfeld_coefficient_mJ_per_K2_per_mol_of_atoms": 2.49, "density_g_per_cm3": 4.01, "volume_Å3_per_atom": 30.76, "magnetic_order": "ferromagnetic", "kind_of_order_is_decided_in_this_method": true, "net_moment_μB_per_formula_unit": 0.67, "dimensions_of_bonding": 3, "is_polar": false, "nearest_neighbours_Å": {"Y–Sc": 3.44}, "neighbours": {"Y": "4 Sc at 3.44 Å and 8 Y (4 at 3.53 and 4 at 3.63 Å) [cuboctahedron]", "Sc": "8 Y at 3.44 Å and 4 Sc at 3.63 Å [cuboctahedron]"}, "lowest_mixture_of_other_formulas": [{"formula": "Y", "share_of_atoms": 0.667}, {"formula": "Sc", "share_of_atoms": 0.333}], "energy_above_that_mixture_meV_per_atom": 74}, "structure": {"cell": {"a": 3.634, "c": 13.971}, "sites": [["Y", "4e", 0, 0, 0.3365], ["Sc", "2a", 0, 0, 0]], "relaxed_in": "r²SCAN", "before_relaxation": {"source": "a calculated one from the Alexandria database", "space_group": "I4/mmm", "cell": {"a": 3.497, "c": 14.519}, "sites": [["Y", "4e", 0, 0, 0.3393], ["Sc", "2a", 0, 0, 0]]}}, "notes_on_the_results": {"notes": ["Another structure of this formula, one from Alexandria in space group C2/m, lies 41 meV per atom below the crystal. That structure has a formation energy of 0.032 eV per atom and 30.6 Å³ per atom, and is listed with 6 atoms in its primitive cell. On its own mesh of k-points, that structure's gap is zero in r²SCAN."]}, "run_times": {"relaxation_and_ground_state": ["The learned potential PET-MAD, first guess at the structure, which DFT may not use (3 atoms): 16 s on 4 vCPUs (AMD EPYC).", "r²SCAN single point, 9 runs: from 7 s (3 atoms, 100 k-points, spin-polarised) to 40 s (12 atoms, 98 k-points, spin-polarised, light settings) on 4 vCPUs (Intel Xeon), summing to 2.6 min.", "r²SCAN single point (12 atoms, 242 k-points, spin-polarised): 26 s on 16 vCPUs (Intel Xeon).", "r²SCAN relaxation (3 atoms, 512 k-points, spin-polarised, 5 steps): 33 s on 4 vCPUs (Intel Xeon).", "r²SCAN relaxation, 4 runs (spin-polarised): from 16 s (6 atoms, 256 k-points, 8 steps) to 48 s (12 atoms, 100 k-points, 7 steps) on 16 vCPUs (Intel Xeon), summing to 1.7 min.", "r²SCAN single point (6 atoms, 200 k-points, spin-polarised, light settings): 30 s on 4 vCPUs (Intel Xeon).", "r²SCAN single point (6 atoms, 288 k-points, spin-polarised, light settings): 38 s on 16 vCPUs (Intel Xeon).", "r²SCAN single point with band energies (3 atoms, 2,352 k-points, bands at 223 k-points, spin-polarised): 20 s on 16 vCPUs (Intel Xeon).", "Together these used 65 vCPU-minutes."]}}